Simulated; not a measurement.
{"material": "amorphous Si₇₅Sr₂₅ oxynitride with 67% N", "nominal_atomic_percent": {"N": 38.01, "O": 18.72, "Si": 32.46, "Sr": 10.82}, "how_its_cells_were_made": "The learned potential PET-MAD-S 1.6 cooled 6 melts of about 100 atoms (starting temperature 3800 to 4300 K) at 84 to 95 K/ps, with its pressure corrected to DFT's, to 45% of their starting temperature, and then to 300 K in a few ps. VASP, in r²SCAN+rVV10 without spin, then relaxed each glass's atoms and volume at 0 K. Springs kept the hot anions from pairing. So fast a quench leaves more disorder than a real glass has, and the composition may really crystallise or unmix.", "cell": "Number 5 of 6. One cell's values scatter about the glass's.", "atoms_in_the_cell": {"N": 38, "O": 18, "Si": 32, "Sr": 11}, "structure": {"method": "A learned potential's quench, last relaxed in r²SCAN+rVV10 by our DFT code.", "cubic_cell_side_angstrom": 11.03, "positions_angstrom": {"N": [[8.5, 3.09, 4.27], [3.19, 6.9, 0.86], [10.56, 8.28, 1.54], [10.8, 8.48, 4.36], [6.58, 2.56, 2.19], [6.84, 10.15, 7.25], [5.86, 4.74, 3.73], [5.2, 10.88, 9.43], [7.8, 7.86, 1.23], [4.54, 0.1, 2.94], [2.88, 4.28, 0.02], [7.13, 6.46, 9.96], [3.07, 5.43, 3.46], [9.42, 0.89, 0.02], [7.93, 5.14, 2.57], [1.69, 7.29, 6.05], [3.31, 9.91, 0.54], [4.18, 8.32, 2.72], [9.46, 3.18, 1.65], [8.76, 5.08, 7.71], [5.59, 5.53, 1.02], [1.36, 3.5, 2.39], [2.6, 9.72, 4.77], [1.3, 0.98, 6.32], [10.26, 0.61, 8.36], [4.91, 2.02, 7.71], [10.8, 5.7, 3.01], [5.74, 1.62, 4.92], [4.0, 3.81, 5.66], [8.1, 8.58, 5.33], [1.15, 9.75, 7.27], [6.75, 3.39, 6.77], [2.77, 0.55, 9.2], [6.09, 6.03, 7.47], [0.67, 2.59, 10.89], [7.47, 1.43, 8.75], [5.46, 9.12, 4.88], [1.69, 7.62, 3.17]], "O": [[10.27, 8.02, 6.95], [4.11, 2.86, 3.11], [3.82, 10.76, 6.83], [7.83, 5.55, 5.36], [1.82, 0.44, 2.33], [0.21, 4.73, 8.63], [9.96, 10.52, 5.88], [3.86, 1.26, 0.62], [5.46, 8.27, 0.23], [9.69, 5.83, 0.61], [1.09, 4.23, 4.96], [7.98, 10.25, 9.63], [9.31, 3.38, 9.96], [6.21, 3.93, 9.39], [1.39, 7.6, 8.79], [4.43, 5.87, 9.61], [8.51, 0.72, 2.88], [9.83, 7.94, 10.11]], "Si": [[7.57, 4.46, 4.16], [6.6, 7.02, 0.37], [6.4, 2.72, 8.34], [8.96, 0.68, 9.44], [0.02, 7.46, 2.9], [0.94, 8.07, 7.34], [4.22, 9.64, 3.94], [1.3, 4.76, 3.45], [3.82, 0.12, 10.43], [6.73, 10.88, 8.71], [3.1, 6.92, 2.63], [7.29, 5.03, 6.87], [4.24, 4.27, 4.06], [6.01, 5.59, 9.11], [4.13, 0.57, 8.17], [2.3, 10.58, 6.28], [10.06, 2.46, 0.19], [6.37, 4.4, 2.07], [5.23, 2.71, 6.1], [4.02, 5.49, 0.17], [9.53, 4.89, 1.97], [5.34, 1.74, 3.31], [8.32, 2.34, 2.73], [1.55, 8.31, 4.71], [9.71, 8.9, 5.6], [9.7, 4.44, 8.85], [6.71, 9.35, 5.85], [1.78, 3.35, 0.83], [4.04, 8.43, 0.98], [9.36, 7.55, 0.58], [3.28, 0.2, 1.76], [0.05, 0.06, 7.02]], "Sr": [[6.73, 7.34, 3.54], [1.54, 2.58, 8.56], [10.64, 10.64, 2.6], [0.92, 6.21, 10.57], [3.59, 5.95, 7.03], [8.08, 1.29, 5.87], [0.7, 9.89, 9.98], [2.07, 2.04, 4.29], [8.18, 7.91, 8.37], [7.28, 10.59, 1.01], [10.45, 5.57, 5.86]]}}, "density": {"method": "The volume that VASP's r²SCAN+rVV10 gave after the learned potential's quench.", "known_error": "It was 4% from the measured density (root mean square) in 45 oxide glasses and dense films.", "g_per_cm3": 3.32}, "thermal_conductivity": {"method": "Calculated by the harmonic theory of Allen and Feldman, in r²SCAN+rVV10 without spin, by our plane-wave PAW DFT code. That relaxed the cell's atoms again at its volume, to 0.003 eV/Å, and found its force constants by perturbation theory, at 500 eV and Γ. They were interpolated to 4×4×4 wavevectors, with the long-ranged forces of the Born charges. A mode's diffusivity sums its couplings to the others by the heat flux, and we gave that sum's delta function a Gaussian's standard deviation of 1.5 meV, which is four spacings of the lower half of the modes. The modes have Bose–Einstein statistics, and the structure is frozen at every temperature. Anharmonicity, the long free paths of sound waves, any electrons' heat and a film's interfaces are left out.", "known_error": "It usually reads low, and it failed its check on films. For about 55 bulk oxide glasses at room temperature, it gave a median 0.8 of the measured value, and 0.65 to 1.1 for eight in ten. About a quarter of those were measured as diffusivities, which we multiplied by our own heat capacities. For 19 oxide and nitride films the median was 0.8 too, but that range was 0.5 to 1.6, and it predicted the changes between one laboratory's films no better than assuming none. In–Zn and In–Ga–Zn oxides read 0.45 to 0.75, and no oxide of Hf or Zr could be checked. Other temperatures are nearly unchecked, and the cold values can be much lower still, as Si₃N₄'s was at 100 K.", "at_300_k_w_per_m_k": 0.779, "along_x_y_and_z_at_300_k_w_per_m_k": [0.848, 0.642, 0.846], "by_temperature_w_per_m_k": {"100 K": 0.35, "150 K": 0.509, "200 K": 0.627, "250 K": 0.713, "300 K": 0.779, "400 K": 0.867, "500 K": 0.92, "600 K": 0.954}}, "dielectric_response": {"method": "Perturbation theory in r²SCAN+rVV10 by our DFT code, on a shifted 2×2×2 mesh, with the ions' part from the harmonic modes at Γ. One soft mode can dominate that part in a cell.", "known_error": "These weren't themselves checked against measurements. In 356 oxide cells both constants were a median 2% above those of a method in VASP, whose static constant erred by about 25% against measured oxides. That one was 1.6 to 1.8 times too high for five of nine films with much La or Zr, and only 0.4 to 0.6 of the four highest measured constants, those of Nb₂O₅, SrTa₂O₆, LaLuO₃ and a bismuth borate.", "electronic_dielectric_constant": 3.51, "static_dielectric_constant": 10.1, "mean_born_charges_e": {"N": -2.32, "O": -1.97, "Si": 3.0, "Sr": 2.5}}, "run_times": ["r²SCAN+rVV10 relaxation, perturbation theory with a field and Allen–Feldman sums in our DFT code (99 atoms): 397 s on 16 vCPUs (AMD EPYC)."]}